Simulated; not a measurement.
{"formula": "PdPtCuGa", "space_group": "Pmmm", "property": "relaxed structure and formation energy", "method": {"name": "r²SCAN", "program": "our DFT code", "known_error": "On alloys and other crystals with few anions or none in our tests, it missed measured formation enthalpies by 0.05 eV per atom and volumes by 1.5% on average. Its competing phases and elements may have used one too. Put on one zero, their energies agreed within 0.13 meV per atom in nine of ten, but about one magnetic run in fifty ended in another state."}, "notes": ["A learned potential took the relaxation's first steps, and DFT finished it. No distortion of lower symmetry was looked for, except any that an order of spins or orbitals brings, so the crystal may be unstable against one.", "The values with spin–orbit coupling rest on a further run, with no atom moved. All the others leave it out. In our tests on six compounds, our DFT code and VASP differed by 0.01 eV per atom on average in the coupling's effect on the formation energy.", "The hull is built from a list of measured and predicted phases of these elements, in the same method. Most of those were relaxed by a learned potential and then loosely by DFT, which in a few left the potential's cell as it was.", "In our tests the cohesive energies of 22 transition metals missed by 0.4 eV per atom on average, and a compound carries its elements' errors in proportion.", "The states at the Fermi level are averaged over about 0.1 eV.", "The formation energy is relative to fcc Pd (ferromagnetic in r²SCAN, unlike the real metal; the moments lower that metal by about 10 meV per Pd atom), fcc Pt, fcc Cu and α-Ga."], "structure": {"cell": {"a": 3.495, "b": 3.965, "c": 3.996}, "sites": [["Pd", "1a", 0, 0, 0], ["Pt", "1g", 0, 0.5, 0.5], ["Cu", "1f", 0.5, 0.5, 0], ["Ga", "1d", 0.5, 0, 0.5]], "relaxed_in": "r²SCAN", "before_relaxation": {"source": "a calculated one from the Alexandria database", "space_group": "Pmmm", "cell": {"a": 3.548, "b": 4.008, "c": 4.03}, "sites": [["Pd", "1a", 0, 0, 0], ["Pt", "1g", 0, 0.5, 0.5], ["Cu", "1f", 0.5, 0.5, 0], ["Ga", "1d", 0.5, 0, 0.5]]}}, "values": {"formation_energy_eV_per_atom": -0.503, "energy_above_hull_meV_per_atom": 18, "cohesive_energy_eV_per_atom": 4.63, "band_gap_eV": 0.0, "states_at_fermi_level_per_eV_per_atom": 0.17, "unenhanced_sommerfeld_coefficient_mJ_per_K2_per_mol_of_atoms": 0.39, "density_g_per_cm3": 13.04, "volume_Å3_per_atom": 13.85, "magnetic_order": "none", "formation_energy_with_spin_orbit_eV_per_atom": -0.487, "band_gap_with_spin_orbit_eV": 0.0, "states_at_fermi_level_with_spin_orbit_per_eV_per_atom": 0.18, "dimensions_of_bonding": 3, "is_polar": false, "nearest_neighbours_Å": {"Pd–Cu": 2.64, "Pt–Ga": 2.64}, "neighbours": {"Pd": "4 Cu at 2.64 Å, 4 Ga at 2.65 Å and 4 Pt at 2.81 Å [cuboctahedron]", "Pt": "4 Ga at 2.64 Å, 4 Cu at 2.65 Å and 4 Pd at 2.81 Å [cuboctahedron]", "Cu": "4 Pd at 2.64 Å, 4 Pt at 2.65 Å and 4 Ga at 2.81 Å [cuboctahedron]", "Ga": "4 Pt at 2.64 Å, 4 Pd at 2.65 Å and 4 Cu at 2.81 Å [cuboctahedron]"}, "shortest_distances_of_other_pairs_Å": {"Pd–Pd": 3.5, "Pt–Pt": 3.5, "Cu–Cu": 3.5, "Ga–Ga": 3.5}, "lowest_mixture_of_other_formulas": [{"formula": "Pd2Ga", "space_group": "Pnma", "share_of_atoms": 0.375, "formation_energy_eV_per_atom": -0.645, "structure_is_from": "the Materials Project"}, {"formula": "Pt2CuGa", "space_group": "I4/mmm", "share_of_atoms": 0.375, "formation_energy_eV_per_atom": -0.521, "structure_is_from": "OQMD"}, {"formula": "Pt2Cu5Ga", "space_group": "Pbam", "share_of_atoms": 0.25, "formation_energy_eV_per_atom": -0.285, "structure_is_from": "Alexandria"}], "energy_above_that_mixture_meV_per_atom": 5}, "notes_on_the_results": {"notes": ["The crystal lies 18 meV per atom above another structure of this formula, one from our own calculations in space group I-4m2. That structure has a formation energy of −0.521 eV per atom and 13.8 Å³ per atom, and is listed with 4 atoms in its primitive cell. On its own mesh of k-points, that structure's gap is zero in r²SCAN.", "No lower state came from starting with parallel spins.", "Its electrons could fill whole bands, but these overlap the next by at least 1.38 eV."]}, "run_times": {"relaxation_and_ground_state": ["The learned potential PET-MAD, first guess at the structure, which DFT may not use (4 atoms): 13 s on 4 vCPUs (AMD EPYC).", "Our DFT code, r²SCAN single point, 4 runs (4 atoms): from 7 s (560 k-points, light settings) to 10 s (560 k-points, spin-polarised, light settings) on 4 vCPUs (AMD EPYC), summing to 34 s.", "Our DFT code, r²SCAN relaxation (4 atoms, 672 k-points, 6 steps): 14 s on 4 vCPUs (AMD EPYC).", "Our DFT code, r²SCAN relaxation (4 atoms, 3,696 k-points, 5 steps): 15 s on 16 vCPUs (AMD EPYC).", "Our DFT code, r²SCAN single point with band energies (4 atoms, 784 k-points, bands at 608 k-points): 13 s on 4 vCPUs (AMD EPYC).", "Our DFT code, r²SCAN single point with density of states (4 atoms, 2,662 k-points): 22 s on 4 vCPUs (AMD EPYC).", "Our DFT code, r²SCAN+SOC single point with density of states (4 atoms, 2,662 k-points): 28 s on 16 vCPUs (AMD EPYC).", "Together these used 18 vCPU-minutes."]}}